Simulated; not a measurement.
{"formula": "CaMg4Au5", "space_group": "P4/mmm", "property": "electric field gradients and quadrupole couplings", "method": {"name": "r²SCAN", "program": "dft", "known_error": "These runs use's own PAW data, which differ from the ground state's."}, "notes": ["The gradients are for atoms at rest. Vzz is the tensor's principal value of largest size. A coupling is the size of eQVzz/h, for the isotope's tabulated quadrupole moment Q (Stone, IAEA, INDC(NDS)-0833, 2021). A site's number counts its element's sites in the structure's order.", "Spin–orbit coupling is left out, which can move the gradients at and beside Au. In our tests it moved some heavy elements' by next to nothing, and Bi's in Bi₂Se₃ by over half."], "caution": "Some of these results are doubtful; see the notes after them.", "values": {"sites": {"Ca": {"Vzz_1e21_V_per_m2": -1.9, "asymmetry": 0.0, "isotope": "43Ca", "quadrupole_coupling_size_MHz": 1.87, "highest_NQR_line_MHz": 0.401}, "Mg1": {"Vzz_1e21_V_per_m2": 0.18, "asymmetry": 0.0, "isotope": "25Mg", "quadrupole_coupling_size_MHz": 0.883, "highest_NQR_line_MHz": 0.265}, "Mg2": {"Vzz_1e21_V_per_m2": 0.11, "asymmetry": 0.0, "isotope": "25Mg", "quadrupole_coupling_size_MHz": 0.514, "highest_NQR_line_MHz": 0.154}, "Au1": {"Vzz_1e21_V_per_m2": -6.67, "asymmetry": 0.0, "Vzz_axis": "along c (towards a neighbouring Au)", "isotope": "197Au", "quadrupole_coupling_size_MHz": 88.2, "highest_NQR_line_MHz": 44.1}, "Au2": {"Vzz_1e21_V_per_m2": -3.39, "asymmetry": 0.0, "Vzz_axis": "along c (towards a neighbouring Au)", "isotope": "197Au", "quadrupole_coupling_size_MHz": 44.9, "highest_NQR_line_MHz": 22.4}, "Au3": {"Vzz_1e21_V_per_m2": -6.3, "asymmetry": 0.0, "Vzz_axis": "along c (towards a neighbouring Au)", "isotope": "197Au", "quadrupole_coupling_size_MHz": 83.3, "highest_NQR_line_MHz": 41.7}}}, "structure": {"cell": {"a": 3.35, "c": 16.599}, "sites": [["Ca", "1a", 0, 0, 0], ["Mg", "2g", 0, 0, 0.2147], ["Mg", "2g", 0, 0, 0.4054], ["Au", "1d", 0.5, 0.5, 0.5], ["Au", "2h", 0.5, 0.5, 0.1227], ["Au", "2h", 0.5, 0.5, 0.3105]], "relaxed_in": "r²SCAN", "starting_structure": "a calculated one from the Alexandria database"}, "ground_state": {"method": "r²SCAN", "program": "dft", "energy_above_hull_meV_per_atom": 15, "magnetic_order": "none"}, "notes_on_the_results": {"notes": ["By Löwdin's projections in the DFT code, Au1's d orbitals hold 9.83 electrons, and dxy + dx²−y² − (dxz + dyz)/2 − dz² is +0.01, with z along the axis of Vzz; Au2's d orbitals hold 9.77 electrons, and dxy + dx²−y² − (dxz + dyz)/2 − dz² is +0.01, with z along the axis of Vzz; Au3's d orbitals hold 9.83 electrons, and dxy + dx²−y² − (dxz + dyz)/2 − dz² is +0.01, with z along the axis of Vzz. These counts move charge from anions to cations, so they compare only between sites with like neighbours, and to about 0.03 electron. A positive imbalance makes Vzz more positive, but uneven p orbitals, which aren't counted, often outweigh it.", "The gradient at Au1, Au2 and Au3 is less sure than the known error says. Those of linear gold(I) were 11 to 38% too small, and those of square-planar gold(III) up to 1.9 mm/s off, most of all where the measured one is near zero.", "At Ca, Mg1 and Mg2, a coarser mesh of k-points may change the gradient by up to a quarter, or by 0.04 × 10²¹ V/m² where it is small."]}, "run_times": {"this_property": ["r²SCAN single point with electric field gradients (10 atoms, 2,166 k-points): 82 s on 4 vCPUs (Intel Xeon).", "r²SCAN single point with electric field gradients on a coarser k-mesh as a check (10 atoms, 1,024 k-points): 76 s on 4 vCPUs (Intel Xeon).", "r²SCAN single point (10 atoms, 484 k-points): 23 s on 4 vCPUs (AMD EPYC).", "Together these used 12 vCPU-minutes."]}}